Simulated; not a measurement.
{"formula": "Ca2BiF", "space_group": "P2_1/c", "property": "point defect", "of": {"defect": "F vacancy"}, "method": {"name": "HSE06 supercell at one k-point, with the atoms held where r²SCAN+rVV10 left them after a search in PBEsol, and corrected for its size", "program": "VASP 6.6.1, with our DFT code for the band gap and the permittivities, our DFT code for the step to the valence-band top, and pydefect 0.10.1 for the correction", "known_error": "Seven anion vacancies' levels were 0.5 eV from measured ones on average. Any check of this hybrid's levels against measurement, here or in the notes, used r²SCAN's step from the supercell's highest filled level to the valence-band top. None was repeated with the hybrid's own step, which is used here. That step is calculated in our DFT code, and is taken to be the same in VASP."}, "notes": ["Charges from +1 to −1 were calculated, in a supercell of 48 atoms whose images lie 9.7 Å apart. There, at one mean-value k-point, away from Γ, VASP relaxed six defect structures with PBEsol, and then, with r²SCAN+rVV10, the best at each charge that the defect held. A relaxation stops, often at its first step in the second functional, once it is predicted to gain under 4 meV more in the first or 8 meV in the second, and that gain is counted. One that runs out of steps may have up to 50 meV left. The size correction (after Kumagai and Oba) uses a static permittivity of 13 to 29 by axis.", "The remaining notes are on the crystal's structure and ground state.", "Without spin–orbit coupling, the gap in r²SCAN+rVV10 of a compound of Pb, Bi or Po can be far wider than the real one, as it is in PbTe and Bi₂Te₃.", "With spin–orbit coupling a gap in r²SCAN+rVV10 is usually too narrow, so it needn't be nearer the real one than the gap without."], "values": {"host_band_gap_eV": 1.56, "stable_charges": [1, 0], "transition_levels": [{"charges": "+1/0", "above_valence_band_eV": 0.61, "below_conduction_band_eV": 0.95}]}, "structure": {"cell": {"a": 9.001, "b": 6.67, "c": 7.064, "beta": 101.91}, "sites": [["Ca", "4e", 0.0428, 0.2398, 0.3807], ["Ca", "4e", 0.3574, 0.5064, 0.2185], ["Bi", "4e", 0.2821, 0.5113, 0.688], ["F", "4e", 0.0993, 0.0449, 0.6561]], "relaxed_in": "r²SCAN+rVV10", "starting_structure": "a calculated one from the Alexandria database"}, "ground_state": {"method": "r²SCAN+rVV10", "program": "our DFT code", "energy_above_hull_meV_per_atom": 18, "magnetic_order": "none"}, "notes_on_the_results": {"notes": ["VASP then ran HSE06 on three of the defect's structures and on the perfect cell, with the atoms held. Those are the states that were stable in r²SCAN or might become so, and the hybrid hasn't tested any other charge. The valence-band top is the perfect cell's highest level, moved by HSE06's own step from its k-point to the true top, and the gap of 1.6 eV is HSE06's by our DFT code. These values leave out spin–orbit coupling, which narrows the ground state's gap by 0.42 eV. The step from the perfect cell's highest filled level to the valence-band top is 0.43 eV, by two HSE06 runs in our DFT code on r²SCAN+rVV10's structures: the perfect supercell at its one k-point, and the crystal's own cell on a k-mesh. Having only one k-point shifts that level, usually downwards through the exact exchange, and counting the step from it cancels that error.", "As the Fermi level rises through the gap, the defect's charge goes from +1 to 0. (+1/0) lies 0.61 eV above the valence-band top and 0.95 eV below the conduction-band bottom. No negative state was found to be stable in the gap (though the crossing (0/−1) lies only 0.02 eV inside the conduction band).", "Counting from the valence-band top, the study from r²SCAN+rVV10's energies, in the same gap, has (+1/0) at 0.51 eV.", "At a charge of +1, its 4 nearest Ca (at first 2.27 to 2.31 Å away) move about 0.15 Å outwards, and its nearest F (at first 2.61 Å away) moves about 0.2 Å inwards. At a charge of 0, with one unpaired electron and 69% of the atoms' spin on four Ca, its 4 nearest Ca (at first 2.27 to 2.31 Å away) move by under 0.05 Å on average, and its nearest F (at first 2.61 Å away) moves about 0.05 Å inwards."]}, "run_times": {"this_property": ["Our DFT code, r²SCAN single point (16 atoms, 24 k-points): 14 s on 4 vCPUs (AMD EPYC).", "Our DFT code, r²SCAN single point (16 atoms, 90 k-points): 11 s on 16 vCPUs (AMD EPYC).", "Our DFT code, r²SCAN single point with band energies (16 atoms, 24 k-points, bands at 74 k-points): 17 s on 16 vCPUs (AMD EPYC).", "Our DFT code, r²SCAN single point with band energies, 3 runs (16 atoms): from 17 s (24 k-points, bands at 10 k-points) to 24 s (24 k-points, bands at 22 k-points) on 4 vCPUs (AMD EPYC), summing to 62 s.", "Our DFT code, HSE06 single point with band energies (16 atoms, 40 k-points, bands at 2 k-points): 2.1 min on 32 vCPUs (AMD EPYC).", "Our DFT code, r²SCAN DFPT Γ-point phonons, permittivity and Born charges with their ground state (16 atoms, 36 k-points, 100-point k-mesh for the density and further k-points of its own for the field's response): 2.0 min on 16 vCPUs (AMD EPYC).", "pydefect, finite-size charge corrections, 7 runs: 2 to 3 s each on 4 vCPUs, summing to 17 s.", "Our DFT code, HSE06 single point of the perfect supercell for the step to the valence-band top (48 atoms, 1 k-point): 32 s on 16 vCPUs (Intel Xeon).", "Our DFT code, HSE06 single point with band edges for the step to the valence-band top (16 atoms, 48 k-points): 61 s on 16 vCPUs (Intel Xeon).", "Its runs, timed or not, include those on the perfect crystal, and the semilocal search for the defect's structures."]}}